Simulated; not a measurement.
{"formula": "BaGaSbO5", "space_group": "C2/c", "property": "dielectric response", "method": {"name": "r²SCAN perturbation theory, at 0 K", "program": "dft", "known_error": "In our tests against measurements, in r²SCAN, electronic permittivities of main-group and closed-shell compounds were typically 4% too high (65 crystals), and static ones under 20 were 4% off (85, mostly measured at room temperature)."}, "notes": ["The indices and the reflectance, at normal incidence, hold well below the gap and above the vibrations, and the polarisability is by Clausius and Mossotti's relation. A single permittivity is a mean over directions, and the single index and the reflectance follow from the mean electronic permittivity. The principal indices are listed lowest first, and the birefringence is their spread.", "Tensors have x along a and y in the plane of a and b, and a Born tensor is that of the atom at its site's listed position, with a row for each direction of the field. An element's sites are numbered in the structure's order.", "The listed frequencies are harmonic, at Γ and transverse, with each degenerate set given once. Stability away from Γ wasn't calculated.", "The values leave out spin–orbit coupling.", "The remaining notes are on the crystal's structure and ground state.", "The gap in r²SCAN is typically 20 to 30% too narrow, by our tests."], "caution": "Some of these results are doubtful; see the notes after them.", "structure": {"cell": {"a": 7.058, "b": 9.5, "c": 7.449, "beta": 113.94}, "sites": [["Ba", "4e", 0, 0.3373, 0.25], ["Ga", "4e", 0, 0.6938, 0.25], ["Sb", "4a", 0, 0, 0], ["O", "4e", 0, 0.0626, 0.25], ["O", "8f", 0.0929, 0.1941, 0.5986], ["O", "8f", 0.2048, 0.4294, 0.9131]], "relaxed_in": "r²SCAN", "starting_structure": "a calculated one from the Alexandria database"}, "values": {"static_permittivity": 11.3, "electronic_permittivity": 3.68, "ionic_permittivity": 7.65, "refractive_index": 1.92, "principal_refractive_indices": [1.879, 1.934, 1.941], "birefringence": 0.062, "reflectance_below_the_gap": 0.099, "electronic_polarisability_Å3_per_formula_unit": 12.9, "static_permittivity_tensor": [[12.8, 0, -1.7], [0, 9.26, 0], [-1.7, 0, 11.9]], "electronic_permittivity_tensor": [[3.62, 0, 0.1], [0, 3.77, 0], [0.1, 0, 3.65]], "born_charges_e": [{"site": "Ba", "mean": 2.69, "tensor": [[2.69, 0, 0.29], [0, 2.97, 0], [0.28, 0, 2.4]]}, {"site": "Ga", "mean": 2.98, "tensor": [[2.82, 0, 0.41], [0, 3.3, 0], [-0.11, 0, 2.82]]}, {"site": "Sb", "mean": 4.94, "tensor": [[4.88, 0.27, -0.25], [0.37, 4.7, -0.03], [0.29, 0.33, 5.22]]}, {"site": "O1", "mean": -2.13, "tensor": [[-1.58, 0, 0.78], [0, -1.88, 0], [0.66, 0, -2.95]]}, {"site": "O2", "mean": -2.11, "tensor": [[-1.92, 0.17, 0.07], [0.18, -2.44, -0.41], [0.09, -0.43, -1.97]]}, {"site": "O3", "mean": -2.12, "tensor": [[-2.49, -0.53, -0.69], [-0.47, -2.1, -0.23], [-0.66, -0.29, -1.78]]}], "infrared_active_frequencies_cm-1": [59, 131, 144, 166, 193, 202, 227, 240, 260, 272, 285, 311, 320, 368, 368, 407, 450, 454, 484, 604, 627, 640, 725, 757], "permittivity_that_each_adds": [2.06, 0.04, 0.0, 0.2, 0.12, 0.4, 0.13, 0.2, 0.24, 0.15, 0.83, 0.85, 0.38, 0.29, 0.13, 0.01, 0.3, 0.48, 0.01, 0.24, 0.26, 0.21, 0.01, 0.1], "other_optical_frequencies_cm-1": [7, 76, 120, 134, 204, 206, 240, 246, 250, 310, 351, 371, 382, 429, 475, 495, 565, 600, 600, 736, 808], "highest_polar_longitudinal_frequency_cm-1": 815}, "ground_state": {"method": "r²SCAN", "program": "dft", "energy_above_hull_meV_per_atom": 37, "magnetic_order": "none"}, "notes_on_the_results": {"notes": ["Of the 7.65 that the ions add to the mean permittivity, 2.06 comes from the vibration at 59 cm⁻¹ (kinetic energy 60% Ba, 24% Sb and 14% O), 0.85 from that at 311 cm⁻¹ (60% O and 34% Sb) and 0.83 from that at 285 cm⁻¹ (72% O, 14% Sb and 10% Ga). The polar vibrations' mean frequency, weighted by what each adds and taken over inverse squares, is 108 cm⁻¹.", "The lowest optical vibration's kinetic energy is 52% Ba, 32% O and 17% Ga, and the highest one's 98% O.", "The lowest frequency is too near zero to tell whether the crystal would distort, since for such a vibration a real one under 20 cm⁻¹ can't be told from an imaginary one.", "The structure's symmetry forbids piezoelectricity."]}, "run_times": {"this_property": ["r²SCAN DFPT Γ-point phonons, permittivity and Born charges with their ground state (16 atoms, 84 k-points, further k-points of its own for the field's response): 80 s on 16 vCPUs (Intel Xeon)."]}}